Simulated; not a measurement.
{"formula": "Ba2SnS3F2", "space_group": "Pnma", "property": "spin–orbit splittings at the band edges", "method": {"name": "r²SCAN with spin–orbit coupling", "program": "dft", "known_error": "In our tests on 11 semiconductors with no atom heavier than tellurium, r²SCAN's split-off energies were typically 5% under the measured ones (in Carrier and Wei, arXiv:cond-mat/0403409), while its gaps are usually too narrow, and its spin splittings have had only one test against measurement (Sakano et al., arXiv:1205.3005)."}, "notes": ["The bands, and so the gap, were made self-consistent with spin–orbit coupling, with no atom moved.", "The crystal has an inversion, which with time reversal keeps every level twofold, so no band's spins are split.", "The remaining notes are on the crystal's structure and ground state.", "The gap in r²SCAN is typically 20 to 30% too narrow, by our tests."], "structure": {"cell": {"a": 6.255, "b": 19.333, "c": 6.361}, "sites": [["Ba", "8d", 0.247, 0.076, -0.0025], ["Sn", "4c", 0.3431, 0.25, 0.5838], ["S", "4c", 0.2368, 0.25, 0.9584], ["S", "8d", 0.2568, 0.6373, -0.0159], ["F", "8d", 0.0009, 0.4993, 0.2528]], "relaxed_in": "r²SCAN", "starting_structure": "a measured one from the Crystallography Open Database"}, "values": {"r²SCAN_gap_without_the_coupling_eV": 2.79, "r²SCAN_gap_with_the_coupling_eV": 2.75, "valence_top_at": "Γ", "conduction_bottom_at": "Γ", "valence_spin_splitting_meV": 0, "valence_spin_splitting_coefficient_α_eV_Å": 0, "conduction_spin_splitting_meV": 0, "conduction_spin_splitting_coefficient_α_eV_Å": 0}, "measured": ["Measured on Ba2SnS3F2 (orthorhombic): band gap 3.21 eV (powder)."], "ground_state": {"method": "r²SCAN", "program": "dft", "energy_above_hull_meV_per_atom": 0, "magnetic_order": "none"}, "notes_on_the_results": {"notes": ["Without the coupling, neither edge is a threefold level that lies clear of the other bands, so no split-off energy is given."]}, "run_times": {"this_property": ["r²SCAN+SOC single point with band energies (32 atoms, 12 k-points, with a search for the band edges over many further k-points): 37 s on 16 vCPUs (AMD EPYC)."]}}